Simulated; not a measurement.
{"formula": "Sr4Ta2O9", "space_group": "P-3c1", "property": "effective masses", "method": {"name": "r²SCAN without spin–orbit coupling or phonons, as the bare bands' conductivity masses, averaged over each edge's carriers at 300 K", "program": "The DFT code and BoltzTraP2 26.3.1", "known_error": "We have no test on bands as narrow as its holes', whose masses depend strongly on the functional, and whose real carriers often hop as small polarons, while in our tests the electrons' masses of 12 semiconductors were 8% off HSE06's."}, "notes": ["A carrier's mass is the harmonic mean over directions.", "The distance to the next band is the least at one k-point, among the states within 0.1 eV of the edge.", "A density-of-states mass gives the effective density of states at 300 K, and can lie under the conductivity mass where a band isn't parabolic.", "Values are capped at 50 mₑ. A heavier mass is only rough, and the interpolation's noise can make it far too light.", "The remaining notes are on the crystal's structure and ground state.", "In a wide-gap oxide of Ti, V, Nb, Ta, Mo or W, the gap in r²SCAN is typically 0 to 15% below the measured edge of absorption, by our tests."], "structure": {"cell": {"a": 5.905, "c": 15.168}, "sites": [["Sr", "4d", "1/3", "2/3", 0.0286], ["Sr", "4d", "1/3", "2/3", 0.3008], ["Ta", "4c", 0, 0, 0.1487], ["O", "6f", 0.2478, 0, 0.25], ["O", "12g", 0.0437, 0.3103, 0.9079]], "relaxed_in": "r²SCAN", "starting_structure": "a calculated one from the Materials Project"}, "values": {"electron_mass_mₑ": 0.66, "electron_masses_by_direction_mₑ": {"in the ab plane": 0.69, "along c": 0.61}, "electron_density_of_states_mass_mₑ": 0.62, "effective_density_of_conduction_states_at_300_K_per_cm3": 1.2e+19, "conduction_bottom_at": "Γ", "distance_to_the_next_conduction_band_eV": 0.34, "hole_mass_mₑ": 22, "hole_masses_by_direction_mₑ": {"in the ab plane": 16, "along c": "over 50"}, "hole_density_of_states_mass_mₑ": 14, "effective_density_of_valence_states_at_300_K_per_cm3": 1.4e+21, "valence_top_at": "Γ", "distance_to_the_next_valence_band_eV": 0.0}, "ground_state": {"method": "r²SCAN", "program": "dft", "energy_above_hull_meV_per_atom": 42, "magnetic_order": "none"}, "notes_on_the_results": {"notes": ["Holes, whose edge lies at Γ: 16.2 mₑ in the ab plane and 80 along c, with a harmonic mean of 22.1. Their density-of-states mass, with all bands and valleys, is 14.4 mₑ. At the edge's own wavevector, the next band lies 0.04 eV lower. Among the states within 0.1 eV of the edge, that vertical distance falls to zero.", "The remaining notes are on the crystal's structure and ground state.", "The crystal lies 42 meV per atom above another structure of this formula, one from Alexandria in space group P2_1/c."]}, "run_times": {"this_property": ["r²SCAN single point with band energies, 6 runs (30 atoms, 36 k-points): from 11 s (bands at 19 k-points) to 79 s (bands at 320 k-points) on 16 vCPUs (AMD EPYC), summing to 3.3 min.", "BoltzTraP2, band interpolation and Boltzmann transport (30 atoms, 11 bands, 220 irreducible k-points): 11 s on 4 vCPUs (AMD EPYC).", "Together these used 54 vCPU-minutes."]}}